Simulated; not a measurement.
{"formula": "C15H16N2O5", "space_group": "P2_1", "property": "electric field gradients and quadrupole couplings", "method": {"name": "r²SCAN+rVV10", "program": "dft", "known_error": "In our tests on 74 crystals, 83 quadrupole couplings of various elements lay typically 10% from the measured ones, and within 25% four times in five, though small ones can be far off."}, "notes": ["The gradients are for atoms at rest. Vzz is the tensor's principal value of largest size. A coupling is the size of eQVzz/h, for the isotope's tabulated quadrupole moment Q (Stone, IAEA, INDC(NDS)-0833, 2021). A site's number counts its element's sites in the structure's order.", "Our tests had no ²H, and no ¹⁴N in a molecule. Where water or a CH₃, NH₃ or NH₄ group turns, a measured coupling is an average, and can be far smaller.", "The remaining notes are on the crystal's structure and ground state.", "In a crystal of molecules, the gap in r²SCAN+rVV10 was typically 35 to 45% narrower than by G₀W₀ in our tests."], "caution": "Some of these results are doubtful; see the notes after them.", "structure": {"cell": {"a": 5.797, "b": 6.66, "c": 17.794, "beta": 95.37}, "sites": [["C", "2a", -0.0024, 0, 0.1625], ["C", "2a", 0.1118, 0.6051, 0.7163], ["C", "2a", 0.1067, 0.0524, 0.3176], ["C", "2a", 0.122, 0.898, 0.449], ["C", "2a", 0.1254, 0.32, 0.5666], ["C", "2a", 0.1663, 0.5783, 0.7934], ["C", "2a", 0.1631, 0.0844, 0.4009], ["C", "2a", 0.2152, 0.9455, 0.1957], ["C", "2a", 0.2618, 0.0636, 0.8584], ["C", "2a", 0.2692, 0.9712, 0.273], ["C", "2a", 0.288, 0.075, 0.7823], ["C", "2a", 0.3254, 0.4342, 0.1946], ["C", "2a", 0.3496, 0.4259, 0.1181], ["C", "2a", 0.4422, 0.9888, 0.9074], ["C", "2a", 0.4933, 0.007, 0.7555], ["H", "2a", 0.0429, 0.4834, 0.8977], ["H", "2a", 0.0548, 0.2048, 0.42], ["H", "2a", 0.1047, 0.114, 0.8807], ["H", "2a", 0.1531, 0.9378, 0.5086], ["H", "2a", 0.1501, 0.1352, 0.7434], ["H", "2a", 0.1681, 0.3824, 0.2167], ["H", "2a", 0.2381, 0.6708, 0.6822], ["H", "2a", 0.2123, 0.3686, 0.0785], ["H", "2a", 0.2593, 0.6803, 0.3808], ["H", "2a", 0.2748, 0.6176, 0.4719], ["H", "2a", 0.3356, 0.6208, 0.8195], ["H", "2a", 0.3437, 0.131, 0.4132], ["H", "2a", 0.3439, 0.888, 0.1608], ["H", "2a", 0.3814, 0.0652, 0.6522], ["H", "2a", 0.442, 0.9343, 0.2982], ["H", "2a", 0.4574, 0.7953, 0.4415], ["O", "2a", 0.1528, 0.1569, 0.6012], ["O", "2a", 0.2124, 0.9987, 0.0058], ["O", "2a", 0.2841, 0.4272, 0.5434], ["O", "2a", 0.4204, 0.444, 0.9681], ["O", "2a", 0.4777, 0.5091, 0.3191], ["N", "2a", 0.2887, 0.7363, 0.4345], ["N", "2a", 0.4093, 0.9765, 0.9868]], "relaxed_in": "r²SCAN+rVV10", "starting_structure": "a measured one from the Crystallography Open Database"}, "values": {"sites": {"C1": {"Vzz_1e21_V_per_m2": 3.37, "asymmetry": 0.08}, "C2": {"Vzz_1e21_V_per_m2": 2.61, "asymmetry": 0.31}, "C3": {"Vzz_1e21_V_per_m2": 2.41, "asymmetry": 0.62}, "C4": {"Vzz_1e21_V_per_m2": 3.49, "asymmetry": 0.23}, "C5": {"Vzz_1e21_V_per_m2": 3.79, "asymmetry": 0.27}, "C6": {"Vzz_1e21_V_per_m2": 3.3, "asymmetry": 0.09}, "C7": {"Vzz_1e21_V_per_m2": 1.2, "asymmetry": 0.55}, "C8": {"Vzz_1e21_V_per_m2": 3.33, "asymmetry": 0.09}, "C9": {"Vzz_1e21_V_per_m2": 3.43, "asymmetry": 0.2}, "C10": {"Vzz_1e21_V_per_m2": 2.56, "asymmetry": 0.3}, "C11": {"Vzz_1e21_V_per_m2": 1.97, "asymmetry": 0.28}, "C12": {"Vzz_1e21_V_per_m2": 2.19, "asymmetry": 0.23}, "C13": {"Vzz_1e21_V_per_m2": 3.4, "asymmetry": 0.24}, "C14": {"Vzz_1e21_V_per_m2": -2.69, "asymmetry": 0.98}, "C15": {"Vzz_1e21_V_per_m2": -3.82, "asymmetry": 0.11}, "H1": {"Vzz_1e21_V_per_m2": 2.85, "asymmetry": 0.04, "isotope": "2H", "quadrupole_coupling_size_MHz": 0.197, "highest_NQR_line_MHz": 0.15}, "H2": {"Vzz_1e21_V_per_m2": 2.78, "asymmetry": 0.03, "isotope": "2H", "quadrupole_coupling_size_MHz": 0.192, "highest_NQR_line_MHz": 0.146}, "H3": {"Vzz_1e21_V_per_m2": 2.88, "asymmetry": 0.03, "isotope": "2H", "quadrupole_coupling_size_MHz": 0.199, "highest_NQR_line_MHz": 0.151}, "H4": {"Vzz_1e21_V_per_m2": 2.55, "asymmetry": 0.06, "isotope": "2H", "quadrupole_coupling_size_MHz": 0.176, "highest_NQR_line_MHz": 0.135}, "H5": {"Vzz_1e21_V_per_m2": 2.85, "asymmetry": 0.08, "isotope": "2H", "quadrupole_coupling_size_MHz": 0.197, "highest_NQR_line_MHz": 0.152}, "H6": {"Vzz_1e21_V_per_m2": 2.86, "asymmetry": 0.06, "isotope": "2H", "quadrupole_coupling_size_MHz": 0.197, "highest_NQR_line_MHz": 0.151}, "H7": {"Vzz_1e21_V_per_m2": 2.85, "asymmetry": 0.07, "isotope": "2H", "quadrupole_coupling_size_MHz": 0.197, "highest_NQR_line_MHz": 0.151}, "H8": {"Vzz_1e21_V_per_m2": 2.81, "asymmetry": 0.05, "isotope": "2H", "quadrupole_coupling_size_MHz": 0.194, "highest_NQR_line_MHz": 0.148}, "H9": {"Vzz_1e21_V_per_m2": 3.05, "asymmetry": 0.03, "isotope": "2H", "quadrupole_coupling_size_MHz": 0.211, "highest_NQR_line_MHz": 0.16}, "H10": {"Vzz_1e21_V_per_m2": 2.42, "asymmetry": 0.04, "isotope": "2H", "quadrupole_coupling_size_MHz": 0.167, "highest_NQR_line_MHz": 0.127}, "H11": {"Vzz_1e21_V_per_m2": 2.85, "asymmetry": 0.04, "isotope": "2H", "quadrupole_coupling_size_MHz": 0.197, "highest_NQR_line_MHz": 0.15}, "H12": {"Vzz_1e21_V_per_m2": 2.71, "asymmetry": 0.02, "isotope": "2H", "quadrupole_coupling_size_MHz": 0.187, "highest_NQR_line_MHz": 0.142}, "H13": {"Vzz_1e21_V_per_m2": 2.82, "asymmetry": 0.05, "isotope": "2H", "quadrupole_coupling_size_MHz": 0.195, "highest_NQR_line_MHz": 0.148}, "H14": {"Vzz_1e21_V_per_m2": 2.79, "asymmetry": 0.16, "isotope": "2H", "quadrupole_coupling_size_MHz": 0.193, "highest_NQR_line_MHz": 0.152}, "H15": {"Vzz_1e21_V_per_m2": 2.85, "asymmetry": 0.06, "isotope": "2H", "quadrupole_coupling_size_MHz": 0.197, "highest_NQR_line_MHz": 0.151}, "H16": {"Vzz_1e21_V_per_m2": 2.15, "asymmetry": 0.04, "isotope": "2H", "quadrupole_coupling_size_MHz": 0.148, "highest_NQR_line_MHz": 0.113}, "O1": {"Vzz_1e21_V_per_m2": -12.8, "asymmetry": 0.47, "isotope": "17O", "quadrupole_coupling_size_MHz": 7.93, "highest_NQR_line_MHz": 2.29}, "O2": {"Vzz_1e21_V_per_m2": -22.1, "asymmetry": 0.69, "isotope": "17O", "quadrupole_coupling_size_MHz": 13.7, "highest_NQR_line_MHz": 3.81}, "O3": {"Vzz_1e21_V_per_m2": -11.0, "asymmetry": 0.8, "isotope": "17O", "quadrupole_coupling_size_MHz": 6.84, "highest_NQR_line_MHz": 1.87}, "O4": {"Vzz_1e21_V_per_m2": -22.1, "asymmetry": 0.71, "isotope": "17O", "quadrupole_coupling_size_MHz": 13.7, "highest_NQR_line_MHz": 3.79}, "O5": {"Vzz_1e21_V_per_m2": 14.1, "asymmetry": 0.6, "isotope": "17O", "quadrupole_coupling_size_MHz": 8.73, "highest_NQR_line_MHz": 2.47}, "N1": {"Vzz_1e21_V_per_m2": 2.24, "asymmetry": 0.48, "Vzz_axis": "towards a neighbouring C", "isotope": "14N", "quadrupole_coupling_size_MHz": 1.11, "highest_NQR_line_MHz": 0.965}, "N2": {"Vzz_1e21_V_per_m2": -2.47, "asymmetry": 0.06, "Vzz_axis": "at 61° to its shortest bond (to O)", "isotope": "14N", "quadrupole_coupling_size_MHz": 1.22, "highest_NQR_line_MHz": 0.934}}}, "ground_state": {"method": "r²SCAN+rVV10", "program": "dft", "energy_above_hull_meV_per_atom": 249, "magnetic_order": "none"}, "notes_on_the_results": {"notes": ["By Löwdin's projections, N1's p orbital along the axis of Vzz holds 1.27 electrons, and the two across it 1.41 each on average; N2's p orbital along the axis of Vzz holds 1.13 electrons, and the two across it 1.06 each on average. These counts move charge from anions to cations, so they compare only between sites with like neighbours, and to about 0.03 electron. In our tests an imbalance of under 0.2 electron followed the gradient poorly.", "Where the asymmetry is near 1, Vzz's sign and axis say little.", "The remaining notes are on the crystal's structure and ground state.", "Its volume ends 6% smaller than in the measured structure from which it began. The calculation leaves out thermal and zero-point expansion."]}, "run_times": {"this_property": ["r²SCAN+rVV10 single point with electric field gradients (76 atoms, 70 k-points): 45 s on 16 vCPUs (AMD EPYC).", "r²SCAN+rVV10 single point (76 atoms, 70 k-points): 65 s on 16 vCPUs (AMD EPYC).", "Together these used 29 vCPU-minutes."]}}